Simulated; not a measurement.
{"formula": "La3Pd4Ga4", "space_group": "Immm", "property": "relaxed structure and formation energy", "method": {"name": "r²SCAN", "program": "dft", "known_error": "On alloys and other crystals with few anions or none in our tests, it missed measured formation enthalpies by 0.05 eV per atom and volumes by 1.5% on average. Its competing phases and elements may have used any of our builds. Put on one zero, their energies agreed within 0.13 meV per atom in nine of ten, but about one magnetic run in fifty ended in another state."}, "notes": ["A learned potential took the relaxation's first steps, and DFT finished it. No distortion of lower symmetry was looked for, except any that an order of spins or orbitals brings, so the crystal may be unstable against one.", "The hull is built from a list of measured and predicted phases of these elements, in the same method. Most of those were relaxed by a learned potential and then loosely by DFT, which in a few left the potential's cell as it was.", "In our tests the cohesive energies of 22 transition metals missed by 0.4 eV per atom on average, and a compound carries its elements' errors in proportion.", "The states at the Fermi level are averaged over about 0.1 eV.", "A label such as La1 counts that element's sites, in the structure's order.", "The formation energy is relative to double hcp La, fcc Pd (ferromagnetic in r²SCAN, unlike the real metal; the moments lower that metal by about 10 meV per Pd atom) and α-Ga."], "structure": {"cell": {"a": 4.113, "b": 4.434, "c": 25.969}, "sites": [["La", "2a", 0, 0, 0], ["La", "4j", 0.5, 0, 0.3534], ["Pd", "4i", 0, 0, 0.2522], ["Pd", "4j", 0.5, 0, 0.099], ["Ga", "4i", 0, 0, 0.4507], ["Ga", "4j", 0.5, 0, 0.1977]], "relaxed_in": "r²SCAN", "before_relaxation": {"source": "a calculated one from the Alexandria database", "space_group": "Immm", "cell": {"a": 4.067, "b": 4.434, "c": 26.493}, "sites": [["La", "2a", 0, 0, 0], ["La", "4j", 0.5, 0, 0.3545], ["Pd", "4i", 0, 0, 0.253], ["Pd", "4j", 0.5, 0, 0.0986], ["Ga", "4i", 0, 0, 0.4512], ["Ga", "4j", 0.5, 0, 0.1961]]}}, "values": {"formation_energy_eV_per_atom": -0.865, "energy_above_hull_meV_per_atom": 17, "cohesive_energy_eV_per_atom": 4.46, "band_gap_eV": 0.0, "states_at_fermi_level_per_eV_per_atom": 0.69, "unenhanced_sommerfeld_coefficient_mJ_per_K2_per_mol_of_atoms": 1.62, "density_g_per_cm3": 7.86, "volume_Å3_per_atom": 21.52, "magnetic_order": "none", "dimensions_of_bonding": 3, "is_polar": false, "nearest_neighbours_Å": {"Pd–Ga": 2.5, "Ga–Ga": 2.56, "La–Ga": 3.26}, "neighbours": {"La1": "8 Ga at 3.28 Å and 4 Pd at 3.29 Å", "La2": "6 Ga (2 at 3.26 and 4 at 3.30 Å) and 8 Pd (4 at 3.27, 2 at 3.34 and 2 at 3.53 Å)", "Pd1": "4 Ga (2 at 2.50 and 2 at 2.57 Å), 4 Pd at 3.03 Å and 4 La (2 at 3.34 and 2 at 3.53 Å) [distorted cuboctahedron]", "Pd2": "3 Ga (1 at 2.56 and 2 at 2.57 Å) and 6 La (4 at 3.27 and 2 at 3.29 Å)", "Ga1": "1 Ga at 2.56 Å, 2 Pd at 2.57 Å and 6 La (2 at 3.26 and 4 at 3.28 Å)", "Ga2": "5 Pd (2 at 2.50, 1 at 2.56 and 2 at 2.57 Å) and 4 La at 3.30 Å"}, "lowest_mixture_of_other_formulas": [{"formula": "LaPdGa", "space_group": "Pnma", "share_of_atoms": 0.545, "formation_energy_eV_per_atom": -0.89, "structure_is_by_analogy": true}, {"formula": "LaPd2Ga2", "space_group": "P4/nmm", "share_of_atoms": 0.455, "formation_energy_eV_per_atom": -0.87, "structure_is_from": "the Materials Project"}], "energy_above_that_mixture_meV_per_atom": 16}, "notes_on_the_results": {"notes": ["The crystal lies 17 meV per atom above another structure of this formula, one built by analogy with a form of La₃Pd₄Al₄, in space group Immm too but with its atoms arranged differently. That structure has a formation energy of −0.882 eV per atom and 20.6 Å³ per atom, and is listed with 11 atoms in its primitive cell. On its own mesh of k-points, that structure's gap is zero in r²SCAN.", "The relaxed crystal is itself among the listed phases, one from Alexandria.", "No lower state came from starting with parallel or opposed spins."]}, "run_times": {"relaxation_and_ground_state": ["The learned potential PET-MAD, first guess at the structure, which DFT may not use (11 atoms): 12 s on 4 vCPUs (AMD EPYC).", "r²SCAN single point, 8 runs (11 atoms): from 19 s (144 k-points, spin-polarised, light settings) to 80 s (400 k-points) on 4 vCPUs (Intel Xeon), summing to 4.3 min.", "r²SCAN single point, 4 runs (22 atoms, spin-polarised, light settings): from 16 s to 96 s (both of those: 100 k-points) on 16 vCPUs (AMD EPYC), summing to 2.9 min.", "r²SCAN relaxation (11 atoms, 200 k-points, 7 steps): 1.8 min on 4 vCPUs (Intel Xeon).", "r²SCAN single point with band energies (11 atoms, 200 k-points, bands at 174 k-points): 76 s on 4 vCPUs (Intel Xeon Platinum 8375C).", "Together these used 77 vCPU-minutes."]}}